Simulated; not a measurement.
{"material": "amorphous Lu₀.₆La₀.₄O₁.₅ on 4H-SiC", "family": "amorphous insulators on GaN and silicon carbide", "design": {"channel": "4H-SiC", "host": "Lu", "guest": "La", "share": 0.4, "nitrogen": 0}, "what": "one periodic stack of amorphous Lu₀.₆La₀.₄O₁.₅ and 4H-SiC(0001), with two interfaces", "formula": "La14Lu22C120H24O66Si120", "method": "Quenched from the melt with the learned potential PET-MAD, and partly relaxed in r²SCAN with the channel's inner planes held. The barriers use this stack's line-up, HSE06 edges for the channel, and dielectric-dependent PBE0 edges for the vibrating glass. The channel is two mirrored halves, whose backs are capped with hydrogen and face each other across a gap.", "check_against_measurements": {"summary": "Barriers for holes were compared with 18 photoemission values from three groups, mostly of simple oxides on GaN. A change of insulator within one group's values was 0.63 eV off, against 1.03 eV for predicting no change, but among the metal oxides alone it was hardly better than predicting no change. Barriers for electrons failed the same check (1.6 eV off, no better than no change), and oxynitrides, the interface's own dipole and the other properties are unchecked.", "properties": {"barrier for holes": {"bar": "missed, with an error in a change of 0.63 eV, where 0.5 was allowed and predicting no change gives 1.03", "least_change_taken_as_resolved": "0.65 eV"}}, "failed": {"barrier for electrons": "an error in a change of 1.63 eV, against a bar of 0.50 and 1.60 for predicting no change"}}, "known_limit": "Against 12 measured cases on GaN and SiC, ten of this method's conduction edges were within about 0.8 eV, as often high as low. MgO's was about 3 eV too low, and that of an oxide of Al and Ti 1.5 eV too high. So a change in the barrier for electrons between insulators was no better than predicting none.", "caveats": ["By our own rule, a cell is partly crystallised if its cations' strongest Bragg peak is over half a perfect crystal's. Glassy ones have 0.15 to 0.4 of it, and some lie between.", "The hybrid's gaps of these glasses can miss those of real films by about 2 eV either way. Silica's is 9.9 eV against a measured 8.9 (Afanas'ev and Stesmans, 2000), and MgO's barriers on GaN are 2.3 eV for holes and 0.1 for electrons, against a measured 1.2 and 2.8 (Supardan and colleagues, 2019)."], "caution": "Some of these results are doubtful; see the notes after them.", "quench_ps": 13.8, "partly_crystallised": false, "strongest_bragg_peak_of_the_cations": 0.468, "barriers_ev": {"electrons": 0.467, "holes": 1.705}, "r2scan_gap_at_one_k_point_ev": 1.882, "largest_force_left_ev_angstrom": 0.05, "structure_from_learned_potential": {"lattice_angstrom": [[9.228, 5.328, 0.0], [-9.228, 5.328, 0.0], [0.0, 0.0, 45.431]], "sites_fractional": [["Si", 0.0003, 0.4993, 0.6037], ["Si", 0.167, 0.8395, 0.6041], ["Si", 0.0078, 0.0108, 0.6032], ["Si", 0.1677, 0.3344, 0.6018], ["Si", 0.3287, 0.6686, 0.6046], ["Si", 0.3404, 0.1715, 0.603], ["Si", 0.5022, 0.5059, 0.6049], ["Si", 0.6748, 0.8386, 0.604], ["Si", 0.4987, 0.9975, 0.6045], ["Si", 0.6687, 0.3369, 0.6029], ["Si", 0.8385, 0.6744, 0.6047], ["Si", 0.8276, 0.1657, 0.6031], ["C", 0.1647, 0.6689, 0.5897], ["C", 0.3352, 0.0015, 0.5895], ["C", 0.1732, 0.1719, 0.5885], ["C", 0.3341, 0.504, 0.5903], ["C", 0.5015, 0.8322, 0.5905], ["C", 0.5039, 0.3404, 0.5894], ["C", 0.6698, 0.6699, 0.59], ["C", 0.8371, 0.0048, 0.5892], ["C", 0.6635, 0.1669, 0.5891], ["C", 0.8365, 0.5047, 0.5901], ["C", 0.0018, 0.8399, 0.5896], ["C", 0.9981, 0.3325, 0.5894], ["Si", 0.1662, 0.6672, 0.5482], ["Si", 0.3337, 1.0, 0.5481], ["Si", 0.1678, 0.1675, 0.5474], ["Si", 0.3336, 0.5007, 0.5482], ["Si", 0.5001, 0.8329, 0.5486], ["Si", 0.5008, 0.3348, 0.548], ["Si", 0.6672, 0.667, 0.5484], ["Si", 0.8337, 0.0005, 0.5479], ["Si", 0.6655, 0.1663, 0.5479], ["Si", 0.834, 0.5012, 0.5482], ["Si", 0.0, 0.8343, 0.5481], ["Si", 0.9999, 0.333, 0.5478], ["C", 0.1667, 0.5, 0.5341], ["C", 0.3333, 0.8333, 0.5341], ["C", 0.1667, 1.0, 0.5341], ["C", 0.3333, 0.3333, 0.5341], ["C", 0.5, 0.6667, 0.5341], ["C", 0.5, 0.1667, 0.5341], ["C", 0.6667, 0.5, 0.5341], ["C", 0.8333, 0.8333, 0.5341], ["C", 0.6667, 1.0, 0.5341], ["C", 0.8333, 0.3333, 0.5341], ["C", 0.0, 0.6667, 0.5341], ["C", 0.0, 0.1667, 0.5341], ["Si", 0.1667, 0.5, 0.4924], ["Si", 0.3333, 0.8333, 0.4924], ["Si", 0.1667, 1.0, 0.4924], ["Si", 0.3333, 0.3333, 0.4924], ["Si", 0.5, 0.6667, 0.4924], ["Si", 0.5, 0.1667, 0.4924], ["Si", 0.6667, 0.5, 0.4924], ["Si", 0.8333, 0.8333, 0.4924], ["Si", 0.6667, 1.0, 0.4924], ["Si", 0.8333, 0.3333, 0.4924], ["Si", 0.0, 0.6667, 0.4924], ["Si", 0.0, 0.1667, 0.4924], ["C", 0.1667, 0.6667, 0.4785], ["C", 0.3333, 0.0, 0.4785], ["C", 0.1667, 0.1667, 0.4785], ["C", 0.3333, 0.5, 0.4785], ["C", 0.5, 0.8333, 0.4785], ["C", 0.5, 0.3333, 0.4785], ["C", 0.6667, 0.6667, 0.4785], ["C", 0.8333, 0.0, 0.4785], ["C", 0.6667, 0.1667, 0.4785], ["C", 0.8333, 0.5, 0.4785], ["C", 0.0, 0.8333, 0.4785], ["C", 0.0, 0.3333, 0.4785], ["Si", 0.1667, 0.6667, 0.4369], ["Si", 0.3333, 0.0, 0.4369], ["Si", 0.1667, 0.1667, 0.4369], ["Si", 0.3333, 0.5, 0.4369], ["Si", 0.5, 0.8333, 0.4369], ["Si", 0.5, 0.3333, 0.4369], ["Si", 0.6667, 0.6667, 0.4369], ["Si", 0.8333, 0.0, 0.4369], ["Si", 0.6667, 0.1667, 0.4369], ["Si", 0.8333, 0.5, 0.4369], ["Si", 0.0, 0.8333, 0.4369], ["Si", 0.0, 0.3333, 0.4369], ["C", 1.0, 0.5, 0.4232], ["C", 0.1667, 0.8333, 0.4232], ["C", 0.0, 0.0, 0.4232], ["C", 0.1667, 0.3333, 0.4232], ["C", 0.3333, 0.6667, 0.4232], ["C", 0.3333, 0.1667, 0.4232], ["C", 0.5, 0.5, 0.4232], ["C", 0.6667, 0.8333, 0.4232], ["C", 0.5, 1.0, 0.4232], ["C", 0.6667, 0.3333, 0.4232], ["C", 0.8333, 0.6667, 0.4232], ["C", 0.8333, 0.1667, 0.4232], ["Si", 1.0, 0.5, 0.3815], ["Si", 0.1667, 0.8333, 0.3815], ["Si", 0.0, 0.0, 0.3815], ["Si", 0.1667, 0.3333, 0.3815], ["Si", 0.3333, 0.6667, 0.3815], ["Si", 0.3333, 0.1667, 0.3815], ["Si", 0.5, 0.5, 0.3815], ["Si", 0.6667, 0.8333, 0.3815], ["Si", 0.5, 1.0, 0.3815], ["Si", 0.6667, 0.3333, 0.3815], ["Si", 0.8333, 0.6667, 0.3815], ["Si", 0.8333, 0.1667, 0.3815], ["C", 0.1667, 0.6667, 0.3676], ["C", 0.3333, 0.0, 0.3676], ["C", 0.1667, 0.1667, 0.3676], ["C", 0.3333, 0.5, 0.3676], ["C", 0.5, 0.8333, 0.3676], ["C", 0.5, 0.3333, 0.3676], ["C", 0.6667, 0.6667, 0.3676], ["C", 0.8333, 0.0, 0.3676], ["C", 0.6667, 0.1667, 0.3676], ["C", 0.8333, 0.5, 0.3676], ["C", 0.0, 0.8333, 0.3676], ["C", 0.0, 0.3333, 0.3676], ["H", 0.1667, 0.6667, 0.3441], ["H", 0.3333, 0.0, 0.3441], ["H", 0.1667, 0.1667, 0.3441], ["H", 0.3333, 0.5, 0.3441], ["H", 0.5, 0.8333, 0.3441], ["H", 0.5, 0.3333, 0.3441], ["H", 0.6667, 0.6667, 0.3441], ["H", 0.8333, 0.0, 0.3441], ["H", 0.6667, 0.1667, 0.3441], ["H", 0.8333, 0.5, 0.3441], ["H", 0.0, 0.8333, 0.3441], ["H", 0.0, 0.3333, 0.3441], ["Si", 0.9966, 0.4988, 0.9995], ["Si", 0.1647, 0.8353, 0.9981], ["Si", 0.0029, 0.0043, 0.0004], ["Si", 0.166, 0.3372, 0.999], ["Si", 0.3324, 0.6699, 0.9987], ["Si", 0.3363, 0.17, 0.9971], ["Si", 0.4991, 0.5047, 0.9993], ["Si", 0.6721, 0.8379, 0.9992], ["Si", 0.4981, 0.9992, 0.0007], ["Si", 0.6702, 0.3293, 0.9992], ["Si", 0.8306, 0.6611, 0.9995], ["Si", 0.8355, 0.1674, 0.0032], ["C", 0.1655, 0.6682, 0.013], ["C", 0.3323, 0.002, 0.0132], ["C", 0.1703, 0.1709, 0.013], ["C", 0.3325, 0.503, 0.0134], ["C", 0.5021, 0.8336, 0.0133], ["C", 0.5031, 0.3361, 0.0121], ["C", 0.6673, 0.669, 0.0135], ["C", 0.8354, 0.0005, 0.0148], ["C", 0.6659, 0.1644, 0.0147], ["C", 0.8313, 0.4974, 0.0142], ["C", 0.9976, 0.8327, 0.0131], ["C", 0.0007, 0.3351, 0.0146], ["Si", 0.1666, 0.6671, 0.0547], ["Si", 0.3327, 0.0005, 0.0548], ["Si", 0.168, 0.1676, 0.0548], ["Si", 0.333, 0.5006, 0.055], ["Si", 0.5002, 0.8329, 0.0551], ["Si", 0.5004, 0.3337, 0.0544], ["Si", 0.6667, 0.6671, 0.0551], ["Si", 0.8336, 1.0, 0.0559], ["Si", 0.6667, 0.1665, 0.0559], ["Si", 0.8328, 0.4996, 0.0553], ["Si", 0.9997, 0.833, 0.0549], ["Si", 0.0002, 0.3336, 0.0557], ["C", 0.1667, 0.5, 0.0692], ["C", 0.3333, 0.8333, 0.0692], ["C", 0.1667, 1.0, 0.0692], ["C", 0.3333, 0.3333, 0.0692], ["C", 0.5, 0.6667, 0.0692], ["C", 0.5, 0.1667, 0.0692], ["C", 0.6667, 0.5, 0.0692], ["C", 0.8333, 0.8333, 0.0692], ["C", 0.6667, 1.0, 0.0692], ["C", 0.8333, 0.3333, 0.0692], ["C", 0.0, 0.6667, 0.0692], ["C", 0.0, 0.1667, 0.0692], ["Si", 0.1667, 0.5, 0.1108], ["Si", 0.3333, 0.8333, 0.1108], ["Si", 0.1667, 1.0, 0.1108], ["Si", 0.3333, 0.3333, 0.1108], ["Si", 0.5, 0.6667, 0.1108], ["Si", 0.5, 0.1667, 0.1108], ["Si", 0.6667, 0.5, 0.1108], ["Si", 0.8333, 0.8333, 0.1108], ["Si", 0.6667, 1.0, 0.1108], ["Si", 0.8333, 0.3333, 0.1108], ["Si", 0.0, 0.6667, 0.1108], ["Si", 0.0, 0.1667, 0.1108], ["C", 0.1667, 0.6667, 0.1247], ["C", 0.3333, 0.0, 0.1247], ["C", 0.1667, 0.1667, 0.1247], ["C", 0.3333, 0.5, 0.1247], ["C", 0.5, 0.8333, 0.1247], ["C", 0.5, 0.3333, 0.1247], ["C", 0.6667, 0.6667, 0.1247], ["C", 0.8333, 0.0, 0.1247], ["C", 0.6667, 0.1667, 0.1247], ["C", 0.8333, 0.5, 0.1247], ["C", 0.0, 0.8333, 0.1247], ["C", 0.0, 0.3333, 0.1247], ["Si", 0.1667, 0.6667, 0.1663], ["Si", 0.3333, 0.0, 0.1663], ["Si", 0.1667, 0.1667, 0.1663], ["Si", 0.3333, 0.5, 0.1663], ["Si", 0.5, 0.8333, 0.1663], ["Si", 0.5, 0.3333, 0.1663], ["Si", 0.6667, 0.6667, 0.1663], ["Si", 0.8333, 0.0, 0.1663], ["Si", 0.6667, 0.1667, 0.1663], ["Si", 0.8333, 0.5, 0.1663], ["Si", 0.0, 0.8333, 0.1663], ["Si", 0.0, 0.3333, 0.1663], ["C", 1.0, 0.5, 0.18], ["C", 0.1667, 0.8333, 0.18], ["C", 0.0, 0.0, 0.18], ["C", 0.1667, 0.3333, 0.18], ["C", 0.3333, 0.6667, 0.18], ["C", 0.3333, 0.1667, 0.18], ["C", 0.5, 0.5, 0.18], ["C", 0.6667, 0.8333, 0.18], ["C", 0.5, 1.0, 0.18], ["C", 0.6667, 0.3333, 0.18], ["C", 0.8333, 0.6667, 0.18], ["C", 0.8333, 0.1667, 0.18], ["Si", 1.0, 0.5, 0.2217], ["Si", 0.1667, 0.8333, 0.2217], ["Si", 0.0, 0.0, 0.2217], ["Si", 0.1667, 0.3333, 0.2217], ["Si", 0.3333, 0.6667, 0.2217], ["Si", 0.3333, 0.1667, 0.2217], ["Si", 0.5, 0.5, 0.2217], ["Si", 0.6667, 0.8333, 0.2217], ["Si", 0.5, 1.0, 0.2217], ["Si", 0.6667, 0.3333, 0.2217], ["Si", 0.8333, 0.6667, 0.2217], ["Si", 0.8333, 0.1667, 0.2217], ["C", 0.1667, 0.6667, 0.2356], ["C", 0.3333, 0.0, 0.2356], ["C", 0.1667, 0.1667, 0.2356], ["C", 0.3333, 0.5, 0.2356], ["C", 0.5, 0.8333, 0.2356], ["C", 0.5, 0.3333, 0.2356], ["C", 0.6667, 0.6667, 0.2356], ["C", 0.8333, 0.0, 0.2356], ["C", 0.6667, 0.1667, 0.2356], ["C", 0.8333, 0.5, 0.2356], ["C", 0.0, 0.8333, 0.2356], ["C", 0.0, 0.3333, 0.2356], ["H", 0.1667, 0.6667, 0.2591], ["H", 0.3333, 0.0, 0.2591], ["H", 0.1667, 0.1667, 0.2591], ["H", 0.3333, 0.5, 0.2591], ["H", 0.5, 0.8333, 0.2591], ["H", 0.5, 0.3333, 0.2591], ["H", 0.6667, 0.6667, 0.2591], ["H", 0.8333, 0.0, 0.2591], ["H", 0.6667, 0.1667, 0.2591], ["H", 0.8333, 0.5, 0.2591], ["H", 0.0, 0.8333, 0.2591], ["H", 0.0, 0.3333, 0.2591], ["Lu", 0.6912, 0.7202, 0.7422], ["O", 0.6101, 0.9978, 0.7002], ["O", 0.3505, 0.5412, 0.9043], ["Lu", 0.9242, 0.2886, 0.8619], ["Lu", 0.1244, 0.6728, 0.6666], ["Lu", 0.6222, 0.1604, 0.669], ["Lu", 0.507, 0.6941, 0.9326], ["O", 0.1599, 0.8401, 0.6396], ["O", 0.525, 0.8849, 0.9135], ["O", 0.0833, 0.949, 0.7016], ["O", 0.7776, 0.954, 0.7507], ["O", 0.138, 0.7502, 0.803], ["O", 0.8197, 0.6447, 0.9637], ["O", 0.1883, 0.7498, 0.9011], ["O", 0.5135, 0.2507, 0.6955], ["O", 0.5494, 0.1271, 0.8344], ["Lu", 0.8128, 0.1401, 0.726], ["La", 0.4582, 0.8832, 0.7396], ["O", 0.9838, 0.4863, 0.9645], ["O", 0.3355, 0.6801, 0.9626], ["O", 0.0898, 0.5118, 0.8504], ["La", 0.7043, 0.1114, 0.9353], ["O", 0.6781, 0.3092, 0.9635], ["La", 0.7708, 0.9984, 0.8021], ["O", 0.4649, 0.0951, 0.9022], ["La", 0.0665, 0.442, 0.7983], ["Lu", 0.8926, 0.8941, 0.6717], ["O", 0.4762, 0.6794, 0.7262], ["La", 0.2377, 0.1816, 0.6778], ["O", 0.6731, 0.3404, 0.6387], ["Lu", 0.8062, 0.4469, 0.7337], ["O", 0.5091, 0.9079, 0.7889], ["O", 0.8404, 0.2518, 0.8162], ["O", 0.2996, 0.98, 0.7526], ["Lu", 0.1003, 0.7979, 0.7276], ["O", 0.6688, 0.2192, 0.7527], ["Lu", 0.9858, 0.2979, 0.6667], ["O", 0.7093, 0.7257, 0.694], ["O", 0.9389, 0.7468, 0.8472], ["Lu", 0.9186, 0.7053, 0.7988], ["O", 0.7487, 0.1379, 0.8869], ["O", 0.4497, 0.2414, 0.7905], ["La", 0.0582, 0.0222, 0.8535], ["O", 0.0712, 0.245, 0.8387], ["Lu", 0.1446, 0.7396, 0.8549], ["La", 0.2554, 0.4582, 0.7313], ["La", 0.6685, 0.5053, 0.6726], ["O", 0.0033, 0.4851, 0.6398], ["O", 0.2752, 0.2502, 0.7327], ["La", 0.6084, 0.4317, 0.9319], ["O", 0.028, 0.0371, 0.6386], ["O", 0.5006, 0.0002, 0.965], ["O", 0.6977, 0.8498, 0.6397], ["O", 0.9704, 0.9598, 0.801], ["Lu", 0.3342, 0.9139, 0.9305], ["O", 0.0139, 0.2644, 0.7548], ["O", 0.7008, 0.5015, 0.8148], ["O", 0.615, 0.4114, 0.8816], ["O", 0.8124, 0.1654, 0.6388], ["Lu", 0.5045, 0.4702, 0.7937], ["O", 0.3151, 0.5274, 0.7838], ["Lu", 0.3507, 0.9698, 0.8068], ["O", 0.8999, 0.4955, 0.7753], ["Lu", 0.4545, 0.7133, 0.8146], ["Lu", 0.255, 0.4143, 0.8663], ["O", 0.4992, 0.9863, 0.6401], ["O", 0.164, 0.842, 0.9627], ["Lu", 0.5497, 0.9647, 0.8687], ["La", 0.6879, 0.6343, 0.8602], ["O", 0.3648, 0.8124, 0.8416], ["O", 0.201, 0.389, 0.6838], ["O", 0.9466, 0.6138, 0.7015], ["La", 0.5097, 0.763, 0.6728], ["La", 0.1624, 0.1885, 0.9285], ["O", 0.5061, 0.5186, 0.6409], ["O", 0.254, 0.7413, 0.7068], ["O", 0.0612, 0.3201, 0.8994], ["O", 0.6854, 0.677, 0.912], ["O", 0.2525, 0.9961, 0.846], ["Lu", 0.871, 0.8287, 0.9371], ["O", 0.692, 0.8521, 0.9628], ["O", 0.92, 0.7733, 0.7532], ["O", 0.8449, 0.685, 0.6407], ["Lu", 0.447, 0.203, 0.8663], ["O", 0.3522, 0.1775, 0.638], ["O", 0.6492, 0.8587, 0.8437], ["Lu", 0.6795, 0.2978, 0.8006], ["O", 0.4439, 0.5195, 0.837], ["O", 0.272, 0.2336, 0.8799], ["La", 0.0513, 0.0551, 0.753], ["O", 0.8345, 0.3111, 0.6969], ["O", 0.1582, 0.3461, 0.9636], ["La", 0.1355, 0.532, 0.927], ["O", 0.6339, 0.7067, 0.7893], ["O", 0.6179, 0.4747, 0.7458], ["O", 0.3408, 0.1781, 0.9612], ["O", 0.9934, 0.9734, 0.9033], ["O", 0.4983, 0.5196, 0.9635], ["Lu", 0.4556, 0.2189, 0.7423], ["O", 0.9416, 0.1043, 0.6938], ["O", 0.3117, 0.6682, 0.6406], ["O", 0.9977, 0.0118, 0.9647]]}, "structure_after_r2scan": {"lattice_angstrom": [[9.228, 5.328, 0.0], [-9.228, 5.328, 0.0], [0.0, 0.0, 45.431]], "sites_fractional": [["Si", 0.9994, 0.4965, 0.6037], ["Si", 0.1664, 0.8373, 0.6042], ["Si", 0.0048, 0.0067, 0.6033], ["Si", 0.1686, 0.3332, 0.5952], ["Si", 0.3283, 0.6673, 0.6043], ["Si", 0.3411, 0.1693, 0.6027], ["Si", 0.5049, 0.5032, 0.6052], ["Si", 0.6733, 0.8354, 0.604], ["Si", 0.4971, 0.9946, 0.604], ["Si", 0.6674, 0.332, 0.603], ["Si", 0.8378, 0.6712, 0.6045], ["Si", 0.8251, 0.1604, 0.6032], ["C", 0.1639, 0.6665, 0.5899], ["C", 0.3339, 0.9994, 0.5893], ["C", 0.1719, 0.1685, 0.5885], ["C", 0.3354, 0.5024, 0.5905], ["C", 0.5007, 0.8296, 0.5904], ["C", 0.5038, 0.3378, 0.5893], ["C", 0.6694, 0.6676, 0.5899], ["C", 0.8358, 0.0017, 0.5892], ["C", 0.6633, 0.164, 0.589], ["C", 0.8355, 0.501, 0.5903], ["C", 0.0015, 0.8377, 0.5897], ["C", 0.998, 0.3294, 0.5896], ["Si", 0.166, 0.6673, 0.5483], ["Si", 0.3337, 0.9996, 0.5481], ["Si", 0.1674, 0.1662, 0.5468], ["Si", 0.3348, 0.5012, 0.5475], ["Si", 0.5, 0.8326, 0.5485], ["Si", 0.5014, 0.3346, 0.5481], ["Si", 0.6674, 0.6666, 0.5484], ["Si", 0.833, 0.9994, 0.548], ["Si", 0.6651, 0.1654, 0.5479], ["Si", 0.8338, 0.501, 0.5484], ["Si", 0.9997, 0.8338, 0.5483], ["Si", 0.9988, 0.3323, 0.5471], ["C", 0.1667, 0.5, 0.5341], ["C", 0.3333, 0.8333, 0.5341], ["C", 0.1667, 1.0, 0.5341], ["C", 0.3333, 0.3333, 0.5341], ["C", 0.5, 0.6667, 0.5341], ["C", 0.5, 0.1667, 0.5341], ["C", 0.6667, 0.5, 0.5341], ["C", 0.8333, 0.8333, 0.5341], ["C", 0.6667, 1.0, 0.5341], ["C", 0.8333, 0.3333, 0.5341], ["C", 0.0, 0.6667, 0.5341], ["C", 0.0, 0.1667, 0.5341], ["Si", 0.1667, 0.5, 0.4924], ["Si", 0.3333, 0.8333, 0.4924], ["Si", 0.1667, 1.0, 0.4924], ["Si", 0.3333, 0.3333, 0.4924], ["Si", 0.5, 0.6667, 0.4924], ["Si", 0.5, 0.1667, 0.4924], ["Si", 0.6667, 0.5, 0.4924], ["Si", 0.8333, 0.8333, 0.4924], ["Si", 0.6667, 1.0, 0.4924], ["Si", 0.8333, 0.3333, 0.4924], ["Si", 0.0, 0.6667, 0.4924], ["Si", 0.0, 0.1667, 0.4924], ["C", 0.1667, 0.6667, 0.4785], ["C", 0.3333, 0.0, 0.4785], ["C", 0.1667, 0.1667, 0.4785], ["C", 0.3333, 0.5, 0.4785], ["C", 0.5, 0.8333, 0.4785], ["C", 0.5, 0.3333, 0.4785], ["C", 0.6667, 0.6667, 0.4785], ["C", 0.8333, 0.0, 0.4785], ["C", 0.6667, 0.1667, 0.4785], ["C", 0.8333, 0.5, 0.4785], ["C", 0.0, 0.8333, 0.4785], ["C", 0.0, 0.3333, 0.4785], ["Si", 0.1667, 0.6667, 0.4369], ["Si", 0.3333, 0.0, 0.4369], ["Si", 0.1667, 0.1667, 0.4369], ["Si", 0.3333, 0.5, 0.4369], ["Si", 0.5, 0.8333, 0.4369], ["Si", 0.5, 0.3333, 0.4369], ["Si", 0.6667, 0.6667, 0.4369], ["Si", 0.8333, 0.0, 0.4369], ["Si", 0.6667, 0.1667, 0.4369], ["Si", 0.8333, 0.5, 0.4369], ["Si", 0.0, 0.8333, 0.4369], ["Si", 0.0, 0.3333, 0.4369], ["C", 1.0, 0.5, 0.4232], ["C", 0.1667, 0.8333, 0.4232], ["C", 0.0, 0.0, 0.4232], ["C", 0.1667, 0.3333, 0.4232], ["C", 0.3333, 0.6667, 0.4232], ["C", 0.3333, 0.1667, 0.4232], ["C", 0.5, 0.5, 0.4232], ["C", 0.6667, 0.8333, 0.4232], ["C", 0.5, 1.0, 0.4232], ["C", 0.6667, 0.3333, 0.4232], ["C", 0.8333, 0.6667, 0.4232], ["C", 0.8333, 0.1667, 0.4232], ["Si", 1.0, 0.5, 0.3815], ["Si", 0.1667, 0.8333, 0.3815], ["Si", 0.0, 0.0, 0.3815], ["Si", 0.1667, 0.3333, 0.3815], ["Si", 0.3333, 0.6667, 0.3815], ["Si", 0.3333, 0.1667, 0.3815], ["Si", 0.5, 0.5, 0.3815], ["Si", 0.6667, 0.8333, 0.3815], ["Si", 0.5, 1.0, 0.3815], ["Si", 0.6667, 0.3333, 0.3815], ["Si", 0.8333, 0.6667, 0.3815], ["Si", 0.8333, 0.1667, 0.3815], ["C", 0.1667, 0.6667, 0.3676], ["C", 0.3333, 0.0, 0.3676], ["C", 0.1667, 0.1667, 0.3676], ["C", 0.3333, 0.5, 0.3676], ["C", 0.5, 0.8333, 0.3676], ["C", 0.5, 0.3333, 0.3676], ["C", 0.6667, 0.6667, 0.3676], ["C", 0.8333, 0.0, 0.3676], ["C", 0.6667, 0.1667, 0.3676], ["C", 0.8333, 0.5, 0.3676], ["C", 0.0, 0.8333, 0.3676], ["C", 0.0, 0.3333, 0.3676], ["H", 0.1667, 0.6667, 0.3441], ["H", 0.3333, 0.0, 0.3441], ["H", 0.1667, 0.1667, 0.3441], ["H", 0.3333, 0.5, 0.3441], ["H", 0.5, 0.8333, 0.3441], ["H", 0.5, 0.3333, 0.3441], ["H", 0.6667, 0.6667, 0.3441], ["H", 0.8333, 0.0, 0.3441], ["H", 0.6667, 0.1667, 0.3441], ["H", 0.8333, 0.5, 0.3441], ["H", 0.0, 0.8333, 0.3441], ["H", 0.0, 0.3333, 0.3441], ["Si", 0.9952, 0.499, 0.9996], ["Si", 0.1628, 0.8346, 0.9984], ["Si", 0.0007, 0.0005, 0.0002], ["Si", 0.1647, 0.3324, 0.999], ["Si", 0.3287, 0.6664, 0.9984], ["Si", 0.336, 0.1703, 0.9977], ["Si", 0.498, 0.5028, 0.9999], ["Si", 0.6663, 0.8328, 0.999], ["Si", 0.4933, 0.9939, 0.0007], ["Si", 0.6696, 0.3297, 0.9993], ["Si", 0.829, 0.6592, 0.9998], ["Si", 0.8341, 0.1669, 0.0093], ["C", 0.164, 0.667, 0.0129], ["C", 0.3312, 0.0013, 0.0133], ["C", 0.1676, 0.1672, 0.0131], ["C", 0.3297, 0.5, 0.0132], ["C", 0.4985, 0.8301, 0.0133], ["C", 0.5028, 0.3351, 0.0125], ["C", 0.666, 0.6677, 0.0137], ["C", 0.8323, 0.9985, 0.0141], ["C", 0.6636, 0.1619, 0.0143], ["C", 0.8306, 0.496, 0.0144], ["C", 0.9959, 0.8311, 0.0134], ["C", 0.0003, 0.3343, 0.0146], ["Si", 0.1662, 0.6672, 0.0546], ["Si", 0.3321, 1.0, 0.0548], ["Si", 0.1678, 0.1668, 0.0548], ["Si", 0.3327, 0.5, 0.0548], ["Si", 0.4989, 0.8314, 0.055], ["Si", 0.5007, 0.3341, 0.0546], ["Si", 0.6662, 0.6667, 0.0551], ["Si", 0.8329, 0.9987, 0.0564], ["Si", 0.6654, 0.1659, 0.0565], ["Si", 0.8327, 0.4998, 0.0554], ["Si", 0.9998, 0.8328, 0.0549], ["Si", 0.0011, 0.3344, 0.0564], ["C", 0.1667, 0.5, 0.0692], ["C", 0.3333, 0.8333, 0.0692], ["C", 0.1667, 1.0, 0.0692], ["C", 0.3333, 0.3333, 0.0692], ["C", 0.5, 0.6667, 0.0692], ["C", 0.5, 0.1667, 0.0692], ["C", 0.6667, 0.5, 0.0692], ["C", 0.8333, 0.8333, 0.0692], ["C", 0.6667, 1.0, 0.0692], ["C", 0.8333, 0.3333, 0.0692], ["C", 0.0, 0.6667, 0.0692], ["C", 0.0, 0.1667, 0.0692], ["Si", 0.1667, 0.5, 0.1108], ["Si", 0.3333, 0.8333, 0.1108], ["Si", 0.1667, 1.0, 0.1108], ["Si", 0.3333, 0.3333, 0.1108], ["Si", 0.5, 0.6667, 0.1108], ["Si", 0.5, 0.1667, 0.1108], ["Si", 0.6667, 0.5, 0.1108], ["Si", 0.8333, 0.8333, 0.1108], ["Si", 0.6667, 1.0, 0.1108], ["Si", 0.8333, 0.3333, 0.1108], ["Si", 0.0, 0.6667, 0.1108], ["Si", 0.0, 0.1667, 0.1108], ["C", 0.1667, 0.6667, 0.1247], ["C", 0.3333, 0.0, 0.1247], ["C", 0.1667, 0.1667, 0.1247], ["C", 0.3333, 0.5, 0.1247], ["C", 0.5, 0.8333, 0.1247], ["C", 0.5, 0.3333, 0.1247], ["C", 0.6667, 0.6667, 0.1247], ["C", 0.8333, 0.0, 0.1247], ["C", 0.6667, 0.1667, 0.1247], ["C", 0.8333, 0.5, 0.1247], ["C", 0.0, 0.8333, 0.1247], ["C", 0.0, 0.3333, 0.1247], ["Si", 0.1667, 0.6667, 0.1663], ["Si", 0.3333, 0.0, 0.1663], ["Si", 0.1667, 0.1667, 0.1663], ["Si", 0.3333, 0.5, 0.1663], ["Si", 0.5, 0.8333, 0.1663], ["Si", 0.5, 0.3333, 0.1663], ["Si", 0.6667, 0.6667, 0.1663], ["Si", 0.8333, 0.0, 0.1663], ["Si", 0.6667, 0.1667, 0.1663], ["Si", 0.8333, 0.5, 0.1663], ["Si", 0.0, 0.8333, 0.1663], ["Si", 0.0, 0.3333, 0.1663], ["C", 1.0, 0.5, 0.18], ["C", 0.1667, 0.8333, 0.18], ["C", 0.0, 0.0, 0.18], ["C", 0.1667, 0.3333, 0.18], ["C", 0.3333, 0.6667, 0.18], ["C", 0.3333, 0.1667, 0.18], ["C", 0.5, 0.5, 0.18], ["C", 0.6667, 0.8333, 0.18], ["C", 0.5, 1.0, 0.18], ["C", 0.6667, 0.3333, 0.18], ["C", 0.8333, 0.6667, 0.18], ["C", 0.8333, 0.1667, 0.18], ["Si", 1.0, 0.5, 0.2217], ["Si", 0.1667, 0.8333, 0.2217], ["Si", 0.0, 0.0, 0.2217], ["Si", 0.1667, 0.3333, 0.2217], ["Si", 0.3333, 0.6667, 0.2217], ["Si", 0.3333, 0.1667, 0.2217], ["Si", 0.5, 0.5, 0.2217], ["Si", 0.6667, 0.8333, 0.2217], ["Si", 0.5, 1.0, 0.2217], ["Si", 0.6667, 0.3333, 0.2217], ["Si", 0.8333, 0.6667, 0.2217], ["Si", 0.8333, 0.1667, 0.2217], ["C", 0.1667, 0.6667, 0.2356], ["C", 0.3333, 0.0, 0.2356], ["C", 0.1667, 0.1667, 0.2356], ["C", 0.3333, 0.5, 0.2356], ["C", 0.5, 0.8333, 0.2356], ["C", 0.5, 0.3333, 0.2356], ["C", 0.6667, 0.6667, 0.2356], ["C", 0.8333, 0.0, 0.2356], ["C", 0.6667, 0.1667, 0.2356], ["C", 0.8333, 0.5, 0.2356], ["C", 0.0, 0.8333, 0.2356], ["C", 0.0, 0.3333, 0.2356], ["H", 0.1667, 0.6667, 0.2591], ["H", 0.3333, 0.0, 0.2591], ["H", 0.1667, 0.1667, 0.2591], ["H", 0.3333, 0.5, 0.2591], ["H", 0.5, 0.8333, 0.2591], ["H", 0.5, 0.3333, 0.2591], ["H", 0.6667, 0.6667, 0.2591], ["H", 0.8333, 0.0, 0.2591], ["H", 0.6667, 0.1667, 0.2591], ["H", 0.8333, 0.5, 0.2591], ["H", 0.0, 0.8333, 0.2591], ["H", 0.0, 0.3333, 0.2591], ["Lu", 0.6796, 0.6923, 0.7423], ["O", 0.5973, 0.9766, 0.7005], ["O", 0.3417, 0.5026, 0.9063], ["Lu", 0.9166, 0.2577, 0.862], ["Lu", 0.1229, 0.6625, 0.6656], ["Lu", 0.6112, 0.1438, 0.6696], ["Lu", 0.4983, 0.6743, 0.9323], ["O", 0.1601, 0.8352, 0.6398], ["O", 0.5125, 0.862, 0.9121], ["O", 0.0679, 0.9286, 0.7024], ["O", 0.7705, 0.9285, 0.75], ["O", 0.1334, 0.7262, 0.803], ["O", 0.8171, 0.6398, 0.9644], ["O", 0.1775, 0.7171, 0.9017], ["O", 0.4955, 0.2261, 0.695], ["O", 0.5365, 0.0939, 0.8355], ["Lu", 0.7964, 0.1206, 0.7276], ["La", 0.4443, 0.8567, 0.7395], ["O", 0.9825, 0.4802, 0.9647], ["O", 0.3287, 0.6747, 0.9619], ["O", 0.0791, 0.4795, 0.851], ["La", 0.6833, 0.0958, 0.9333], ["O", 0.6757, 0.3034, 0.9638], ["La", 0.7639, 0.9624, 0.8016], ["O", 0.4569, 0.0833, 0.9079], ["La", 0.0554, 0.4017, 0.7987], ["Lu", 0.8839, 0.8864, 0.6714], ["O", 0.4665, 0.6533, 0.7253], ["La", 0.2359, 0.1641, 0.6784], ["O", 0.6692, 0.3281, 0.6388], ["Lu", 0.8016, 0.4403, 0.7363], ["O", 0.4969, 0.8805, 0.7888], ["O", 0.8263, 0.2107, 0.8165], ["O", 0.2872, 0.9562, 0.7517], ["Lu", 0.0889, 0.7751, 0.727], ["O", 0.6595, 0.1992, 0.753], ["Lu", 0.9718, 0.2828, 0.6693], ["O", 0.7062, 0.7098, 0.6939], ["O", 0.9304, 0.7163, 0.8477], ["Lu", 0.9131, 0.6746, 0.7992], ["O", 0.7312, 0.1153, 0.8858], ["O", 0.4398, 0.2102, 0.7909], ["La", 0.0511, 0.9906, 0.8539], ["O", 0.0643, 0.2144, 0.8386], ["Lu", 0.1363, 0.7078, 0.8556], ["La", 0.2455, 0.4386, 0.7307], ["La", 0.6794, 0.4965, 0.6724], ["O", 0.0018, 0.4745, 0.6397], ["O", 0.2675, 0.2322, 0.7332], ["La", 0.5762, 0.3985, 0.9328], ["O", 0.0252, 0.0359, 0.6387], ["O", 0.4929, 0.9899, 0.9652], ["O", 0.6944, 0.8447, 0.6399], ["O", 0.9639, 0.9234, 0.7988], ["Lu", 0.322, 0.8816, 0.9312], ["O", 0.0036, 0.2387, 0.7551], ["O", 0.6898, 0.471, 0.8149], ["O", 0.6024, 0.3823, 0.883], ["O", 0.8117, 0.1595, 0.6388], ["Lu", 0.4945, 0.4385, 0.7939], ["O", 0.3036, 0.4982, 0.7831], ["Lu", 0.3395, 0.9436, 0.8068], ["O", 0.8896, 0.4601, 0.7779], ["Lu", 0.441, 0.6817, 0.8135], ["Lu", 0.2493, 0.3861, 0.8666], ["O", 0.4935, 0.98, 0.6395], ["O", 0.1617, 0.8446, 0.963], ["Lu", 0.5456, 0.9295, 0.8666], ["La", 0.6787, 0.6032, 0.8606], ["O", 0.3555, 0.7786, 0.8421], ["O", 0.1937, 0.3681, 0.682], ["O", 0.94, 0.5918, 0.6997], ["La", 0.5038, 0.7372, 0.6726], ["La", 0.1559, 0.1664, 0.9288], ["O", 0.5106, 0.5169, 0.6411], ["O", 0.2407, 0.7132, 0.7073], ["O", 0.0465, 0.2864, 0.9001], ["O", 0.6737, 0.6575, 0.9116], ["O", 0.2448, 0.9631, 0.8476], ["Lu", 0.8555, 0.8134, 0.9371], ["O", 0.6824, 0.8448, 0.9624], ["O", 0.8942, 0.7066, 0.7517], ["O", 0.8447, 0.6801, 0.6406], ["Lu", 0.4394, 0.1696, 0.8686], ["O", 0.349, 0.1771, 0.6377], ["O", 0.6441, 0.8261, 0.8434], ["Lu", 0.6698, 0.2654, 0.8012], ["O", 0.4333, 0.4921, 0.8369], ["O", 0.2648, 0.2052, 0.8799], ["La", 0.0437, 0.0364, 0.7515], ["O", 0.8198, 0.2935, 0.6982], ["O", 0.1499, 0.332, 0.9635], ["La", 0.1259, 0.5015, 0.9274], ["O", 0.6211, 0.6786, 0.7888], ["O", 0.6033, 0.4475, 0.7461], ["O", 0.3442, 0.1875, 0.9619], ["O", 0.9897, 0.951, 0.9035], ["O", 0.4958, 0.5156, 0.9643], ["Lu", 0.4475, 0.1958, 0.7422], ["O", 0.9282, 0.0895, 0.6946], ["O", 0.3093, 0.6594, 0.6402], ["O", 0.9868, 0.0021, 0.9646]]}, "definitions": "The barrier for holes is the channel's valence edge less the insulator's, and that for electrons is the insulator's conduction edge less the channel's. By our own rule, the glass's valence edge passes over one filled level for every 20 anions, which in oxides usually puts it 0.2 to 0.7 eV under the highest, and with nitrogen can put it further. Its conduction edge passes over up to as many empty levels that are spread over fewer than ten atoms.", "notes_on_the_results": {"caveats": ["Half or more of this design's stacks partly crystallised, so its mean barriers aren't those of a wholly amorphous insulator."]}, "run_times": ["r²SCAN and HSE06 on the channel's crystal (8 atoms): 8 s on 16 vCPUs (Intel Xeon).", "melt, quench and vibrations of the glass with PET-MAD, 6 runs (95 atoms): 1,425 to 1,650 s each on 4 vCPUs (AMD EPYC).", "r²SCAN relaxation of the glass in the DFT code, 6 runs (95 atoms): 229 to 767 s each on 16 vCPUs (AMD EPYC, Intel Xeon).", "levels of the glass in the DFT code, once with HSE06 and twice with dielectric-dependent PBE0, 6 runs (95 atoms): 422 to 898 s each on 16 vCPUs (AMD EPYC).", "melt and quench of the insulator on the channel with PET-MAD, 10 runs (270 atoms): 1,257 to 2,794 s each on 16 vCPUs (AMD EPYC).", "r²SCAN relaxation of the stack in the DFT code, 10 runs (366 atoms): 261 to 1,275 s each on 16 vCPUs (AMD EPYC, Intel Xeon)."]}